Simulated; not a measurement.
{"fragment": "CH3CCCCH3", "formula": "C5H6", "face": "CoSi₂(110)", "about": "Part of a network of reactions for the thermal atomic layer deposition of CoSi2 on itself. The slab was cut from the crystal at rev-vdW-DF2's lattice (a = 5.349 Å), and is 7.6 Å thick, with its lowest 60% of atoms held and Co and Si outermost. In rev-vdW-DF2 its surface energy is 16% above that of the lowest face that was tried, (111), at chemical potentials midway between those of the film's equilibria with its two neighbouring solids. In rev-vdW-DF2's tests of this slab with Cl, CO and an adatom, a finer k-mesh than the energies' moved an energy of adsorption by up to 0.03 eV (1.8%), a wider cell (where the site was the same) by 0.02 eV (1.3%), and more held layers by 0.03 eV (1.8%), where the percentages are of those energies' mean size.", "method": "Plane-wave PAW DFT. rev-vdW-DF2 made the structures and vibrations, from starts that learned potentials proposed, and r²SCAN+rVV10, optB88-vdW and RPBE are single points on those structures. optB88-vdW is close kin to rev-vdW-DF2, so their agreement shows little, and RPBE has no dispersion, so it binds large fragments too weakly. A star marks what is adsorbed. Each fragment is alone in its cell on a clean face, where a film that grows is crowded and rough. Energies are electronic, with no zero-point energy unless they say so. The slab is Co30Si60, with its lowest 54 atoms held, in a cell of 1.21 nm² by 25 Å, with a dipole correction. Its k-mesh is 2×2 shifted for structures and 3×3 shifted for energies, which are extrapolated from a Gaussian smearing of 0.2 eV. Each energy had a search for lower electronic states. rev-vdW-DF2's also tested for a magnet, and the other methods have spin only where it found one. Free molecules and solids were relaxed in rev-vdW-DF2 too, in cells and meshes of their own, and each method has one cutoff for them and the slab. Atoms count as bonded within 1.22 times the sum of their covalent radii plus 0.1 Å, and hollows of different stacking aren't told apart. Wavenumbers are with the slab held still, so by the reduced mass the stretch of a bond to one of its atoms is too low, by up to about half where that atom is much the lighter.", "search": "The learned potential PET-MAD relaxed 112 starts, which were made by docking it at random sites. It then tried 96 changes to the lowest. Another learned potential relaxed 144 more starts. DFT relaxed 5 of the proposed structures.", "known_errors": ["Against 9 binding energies of H, O and small molecules on Ru, Rh and Ir, derived from measurements, the mean absolute error was 0.33 eV (29% of the mean size) in rev-vdW-DF2, 0.49 (43%) in r²SCAN+rVV10, 0.33 (29%) in optB88-vdW and 0.29 (25%) in RPBE. In rev-vdW-DF2, all of them were too strong. RPBE's error is mostly that of NH₃ and two alkanes, which it binds too weakly or not at all. In rev-vdW-DF2, 7 differences between them of over 0.2 eV (0.61 on average) were 25% off, and 100% had the right sign. So rev-vdW-DF2 missed our pass mark (0.2 eV and 25%, with differences under 50% off and 85% right in sign). Trends between faces are barely tested. No measured case had a halogen, a precursor or a large ligand, or was on Mo or a compound.", "A random 75 early fragments were searched again, about three times as hard and from another seed. In rev-vdW-DF2 that found a state over 0.1 eV lower (3% of a mean formation energy) in 6 of them, by at most 0.8 eV. The larger ones among them had had about 50 to 65 starts on PET-MAD, where later ones have 112."], "formation_energy_eV": {"reaction": "5 CH4(g) → CH3CCCCH3* + 7 H2(g)", "rev-vdW-DF2": 4.87, "r²SCAN+rVV10": 5.41, "optB88-vdW": 4.85, "RPBE": 6.29, "range": "1.44 eV, 27% of their mean size (0.56 eV without RPBE)", "signs": "agree"}, "in_rev-vdW-DF2": {"bonded": "C to 2 Si; C to 1 Co and 1 Si (×2)", "bonds_to_the_slab_Å": {"C5–Si(s)": [1.93, 2.06], "C6–Co(s)": [1.93], "C6–Si(s)": [2.24], "C7–Si(s)": [1.92], "C7–Co(s)": [2.1]}, "own_bonds_Å": {"C1–C5": 1.52, "C5–C6": 1.42, "C6–C7": 1.37, "C7–C8": 1.51}, "bader_charge_e": -1.77, "bader_charges_e": {"C1": 0.04, "C5": -0.95, "C6": -0.35, "C7": -0.65, "C8": 0.04}, "work_function_eV": {"clean": 5.09, "with_it": 4.5}, "d_band_centre_of_the_bonded_atoms_when_clean_eV": -1.17, "largest_move_of_a_slab_atom_Å": 0.32, "wavenumbers_cm-1": "85 108 127 157 158 177 264 275 347 378 446 518 639 753 964 983 1003 1033 1048 1145 1339 1346 1415 1422 1424 1430 1499 2921 2925 2987 2991 2998 3007", "poses_and_their_eV_above_it_on_the_structures_mesh": [["C to 2 Si; C to 1 Co and 1 Si (×2)", 0.0], ["C to 1 Co and 1 Si (×2); C to 1 Si", 0.05], ["C to 2 Si (×2); C to 1 Co and 1 Si", 0.22], ["C to 1 Si (×2); C to 1 Co and 1 Si", 0.31], ["C to 1 Co and 1 Si (×2); C to 1 Co", 0.46]], "structure_Å": "C1 0.00 0.00 2.75; H2 0.89 0.17 3.38; H3 -0.17 -1.08 2.67; H4 -0.87 0.45 3.25; C5 0.20 0.60 1.37; C6 0.50 1.97 1.20; C7 0.45 3.29 1.56; C8 0.66 3.88 2.94; H9 1.06 4.90 2.87; H10 1.37 3.27 3.52; H11 -0.30 3.93 3.48; Si(s) -1.15 -0.13 0.00; Si(s) 1.50 0.40 -0.04; Co(s) 1.83 2.79 0.07; Si(s) 0.03 4.41 0.05"}, "run_times": ["a search for a fragment's poses with the learned potential PET-MAD (101 atoms): 761 s on 16 vCPUs (Intel Xeon).", "relaxations with a learned potential, and not DFT (101 atoms): 34 s on one shared H100.", "rev-vdW-DF2 relaxation of a slab, 6 runs (90 to 101 atoms): 25 to 341 s each on 16 vCPUs (AMD EPYC, Intel Xeon).", "rev-vdW-DF2 single point on a slab, with a search for lower electronic states, 4 runs (90 to 101 atoms): 59 to 470 s each on 16 vCPUs (AMD EPYC, Intel Xeon).", "r²SCAN+rVV10 single point on a slab, with a search for lower electronic states, 2 runs (90 to 101 atoms): 132 to 217 s each on 16 vCPUs (AMD EPYC).", "optB88-vdW single point on a slab, with a search for lower electronic states, 2 runs (90 to 101 atoms): 56 to 154 s each on 16 vCPUs (AMD EPYC, Intel Xeon).", "RPBE single point on a slab, with a search for lower electronic states, 2 runs (90 to 101 atoms): 38 to 87 s each on 16 vCPUs (AMD EPYC, Intel Xeon).", "rev-vdW-DF2 force constants of an adsorbate by finite differences in the DFT code, 2 runs (101 atoms): 602 to 712 s each on 16 vCPUs (AMD EPYC)."]}